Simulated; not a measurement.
{"formula": "CsF", "space_group": "Fm-3m", "property": "the elastic constants, and the bulk, shear and Young's moduli", "method": {"name": "small strains, starting from the crystal as relaxed in r²SCAN+D3", "program": "our DFT code", "run_in": "r²SCAN+D3", "as_run": ["Our DFT code strained the relaxed crystal, in r²SCAN+D3."], "in_general": "The cell is strained slightly along each independent direction, its atoms are relaxed, and the elastic constants are read from the stresses, in the ground state's own method and magnetic order. The moduli are Hill's means for a dense polycrystal at 0 K. They say how a perfect crystal gives at first, and nothing of when it yields or breaks. Our DFT code, VASP or ABINIT gives the forces and stresses, and our own scripts fit the constants to them. Outside our DFT code they also relax the atoms, and they correct VASP's stress for its cutoff."}, "notes": ["Our DFT code strained the relaxed crystal, in r²SCAN+D3."], "values": {"bulk_modulus_in_GPa": 27, "shear_modulus_in_GPa": 11, "Young's_modulus_in_GPa": 29}, "structure": {"cell": {"a": 5.981}, "sites": [["Cs", "4a", 0, 0, 0], ["F", "4b", 0.5, 0.5, 0.5]], "relaxed_in": "r²SCAN+D3", "starting_structure": "a measured one from the Crystallography Open Database"}, "notes_on_the_results": {"notes": ["Elastic constants in GPa (atoms relaxed under strains of about 1%): C₁₁ = 54.9, C₁₂ = 13.5, C₄₄ = 7.0.", "A polycrystal, by Hill's mean: bulk modulus 27.3 GPa, shear modulus 11.0 GPa, Young's modulus 29.1 GPa, Poisson's ratio 0.32."]}, "run_times": {"this_calculation": ["Our DFT code, r²SCAN+D3 relaxation in a fixed cell for the elastic constants, 2 runs (2 atoms, 7×7×7 k-mesh, 1 step): 3 s each on 4 vCPUs."]}}